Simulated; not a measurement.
{"formula": "MnNi5", "space_group": "Cm", "property": "plasma frequency and Fermi velocity", "method": {"name": "r²SCAN", "program": "The DFT code and BoltzTraP2 26.3.1", "known_error": "In our tests on 28 metals, its plasma frequencies missed the measured ones by 13% in the median and were mostly too high, most of all in the magnets Fe and FeSn, at 1.7 and 2.6 times the measured."}, "notes": ["BoltzTraP2 interpolated the bands from 845 irreducible k-points. The sums over the Fermi surface are at 300 K, without spin–orbit coupling. The plasma frequency is Drude's, unscreened. All electrons are taken to have one mean free path λ, which isn't calculated. Correlations that make electrons heavier are left out.", "These are the figures of the magnetic order that is given, and can change much with that order.", "The remaining notes are on the crystal's structure and ground state.", "r²SCAN can give a metal moments that are too large, or that the real one lacks, and can choose the wrong order."], "caution": "The crystal's structure or ground state is in some doubt; see the notes after the results.", "structure": {"cell": {"a": 9.169, "b": 2.548, "c": 5.903, "beta": 105.94}, "sites": [["Mn", "2a", 0, 0, 0], ["Ni", "2a", 0.0491, 0, 0.6], ["Ni", "2a", 0.3301, 0, 0.663], ["Ni", "2a", 0.3812, 0, 0.274], ["Ni", "2a", 0.6631, 0, 0.3352], ["Ni", "2a", 0.7209, 0, 0.9385]], "relaxed_in": "r²SCAN", "starting_structure": "a calculated one from the Alexandria database"}, "values": {"plasma_frequency_eV": 5.73, "rms_fermi_velocity_1e5_m_per_s": 3.82, "resistivity_times_mean_free_path_1e-16_ohm_m2": 8.0, "lowest_plasma_frequency_eV": 5.08, "highest_plasma_frequency_eV": 6.53, "resistivity_times_mean_free_path_along_best_axis_1e-16_ohm_m2": 5.4, "resistivity_times_mean_free_path_along_worst_axis_1e-16_ohm_m2": 11.2, "spin_polarisation_of_current_percent": 63}, "ground_state": {"method": "r²SCAN", "program": "dft", "energy_above_hull_meV_per_atom": 86, "magnetic_order": "ferromagnetic"}, "notes_on_the_results": {"notes": ["The plasma frequency is 6.53 eV along b, 5.50 at 21° from [101] and 5.08 at 5° from [10−1], with a root mean square of 5.73.", "The resistivity times λ is 5.40 × 10⁻¹⁶ Ω m² along b, 9.95 at 5° from the normal to the ab plane and 11.2 at 5° from a, with a harmonic mean of 8.00.", "The mean plasma frequency is 5.18 eV for the majority spin and 2.47 eV for the minority spin, which add in squares. In these sums the two spins have 0.15 and 0.80 states per eV and atom, with root-mean-square velocities of 8.70 and 1.79 × 10⁵ m/s. With one relaxation time, the current's spin polarisation is 63%, in favour of the majority spin.", "The remaining notes are on the crystal's structure and ground state.", "Another structure of this formula, one from Alexandria in space group Cmmm, lies 79 meV per atom below the crystal."]}, "run_times": {"this_property": ["r²SCAN single point with band energies, 4 runs (6 atoms, 1,536 k-points, spin-polarised): from 34 s (bands at 320 k-points) to 47 s (bands at 423 k-points) on 16 vCPUs (AMD EPYC), summing to 2.7 min.", "BoltzTraP2, band interpolation and Boltzmann transport, 2 runs (6 atoms): 22 s (16 bands, 314 irreducible k-points) and 28 s (15 bands, 845 irreducible k-points) on 4 vCPUs (AMD EPYC).", "Together these used 47 vCPU-minutes."]}}